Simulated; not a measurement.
{"material": "amorphous SiO₂/largely crystalline HfO₂ with an oxide layer of 75% Lu and 25% Ca", "family": "dipole layers between amorphous silica and largely crystalline hafnia", "design": {"dopant": "Ca", "codopant": "Lu", "share": 75}, "added_cations_1e14_per_cm2": {"Ca": 1.81, "Lu": 5.44}, "method": "Learned potentials made this structure. NEP89 quenched the two films, and PET-MAD relaxed them, and then, with every mass set to 25 u, melted the middle of the stack at 5000 K, held it at 3200 K for 4.5 ps, cooled it to 1400 K in 9 ps and then to 100 K, and relaxed it. r²SCAN at 500 eV (PAW, Γ point, dipole correction) then relaxed it for up to 12 steps, towards 0.12 eV/Å. Atoms tagged 0 stayed where the potentials put them, and those tagged 2 moved as one body. The undoped stacks' and crystalline oxides' values were calculated beforehand in the DFT code, with the same PAW files. A threshold shift is the vacuum step of a blank, which is the same stack with a layer of HfO₂, less this stack's.", "check_against_measurements": "This method missed its check: for six elements, differences between mean shifts were 0.32 V off, where 0.25 was allowed and predicting no change gives 0.44. That supports a large change's direction, and not its size. The other quantities are unchecked. No measured shift was compared for Ca. No measured shift was compared for Lu.", "limits": "There is no silicon channel, gate metal or fixed charge, and the layer was put at the interface by hand. The potentials have no explicit long-range electrostatics. PET-MAD's energies favour large dipoles more than r²SCAN's do, so it probably exaggerates differences between layers. The slab's free faces can set its gap. The melt's height is fixed by an assumed volume for each oxide, which the added thickness mostly repeats.", "note": "This is one small glass. Its step scatters from glass to glass by 0.6 to 1.2 V, depending on the layer, so only the mean of many is a prediction. A state's shares are as the DFT code divides it among the atoms, and another division would give other shares.", "zero_of_the_shifts": "The blank only adds HfO₂ to HfO₂, which should shift nothing, yet its vacuum step lies 0.26 ± 0.05 V from that of the stack with no layer, for an unknown cause. So the zero of these shifts is unsure by about that much, and those from the blank were mostly more negative than the measured ones.", "threshold_shift_of_all_cells_V": {"mean": -0.442, "standard_error": 0.078, "cells": 128, "mean_from_the_stack_with_no_layer": -0.178}, "r2SCAN": {"vacuum_step_hafnia_less_silica_eV": -1.447, "slab_gap_eV": 4.454, "highest_filled_state_shares": {"O": 0.93, "Si": 0.01, "Hf": 0.01, "Lu": 0.04, "Ca": 0.01}, "lowest_empty_state_shares": {"O": 0.58, "Si": 0.03, "Hf": 0.15, "Lu": 0.23, "Ca": 0.01}, "threshold_shift_V": -0.193, "largest_force_left_eV_per_angstrom": 0.089, "dopants": {"Ca": {"effective_coordination_number": 5.8, "oxygen_bond_angstrom": 2.362, "share_of_its_oxygens_on_Si": 0.15, "share_of_its_oxygens_on_Hf": 1.0}, "Lu": {"effective_coordination_number": 5.01, "oxygen_bond_angstrom": 2.194, "share_of_its_oxygens_on_Si": 0.32, "share_of_its_oxygens_on_Hf": 0.8}}, "Si_O_Si_bridges": 43, "oxygens_on_one_Si": 10, "O_O_bonds": 0}, "HSE06_on_that_structure": {"vacuum_step_hafnia_less_silica_eV": -1.524, "slab_gap_eV": 5.538}, "structure_from_the_learned_potentials": {"cell_angstrom": [10.5, 10.5, 29.0], "elements": "O O Si O Si O Si O O O O Si O Si O O Si O O O O O O Si O O O O Si O O O Si Si Si O O Si O O Si O Si O O Si Si O O Si O Si Si O Si Si O O O O O O O O O O O Si O O Si Si O O Hf Hf O O O Hf Hf O O O O Hf Hf O Hf O Hf Hf O O O O O O O Hf Hf O O O O O O O O O Hf Hf O O O Hf Hf O O Hf O Hf O O O O Hf O Hf Hf O Hf Hf O O O O O Hf O Hf O O O Lu O O Lu O O Lu Lu Ca Lu Ca O O O O O Lu O O", "tags": "0000110011101101010100000011000010000101101100111010111101000110010010101112212211121221222121112122111121111221121212222122211122211222121212211111111111111111111", "positions_angstrom": [[2.664, 7.051, 7.516], [5.564, 3.476, 7.987], [6.219, 0.589, 7.017], [2.446, 10.055, 8.927], [4.159, 4.22, 11.822], [3.856, 10.304, 12.128], [6.163, 3.412, 6.487], [1.375, 8.033, 5.483], [7.615, 6.966, 19.759], [6.657, 6.563, 10.065], [8.281, 10.084, 10.272], [8.824, 4.387, 7.305], [4.814, 5.716, 11.81], [5.798, 4.086, 14.218], [7.292, 1.156, 8.129], [9.91, 8.437, 11.766], [5.41, 6.345, 5.993], [4.062, 7.158, 9.826], [6.736, 7.254, 5.684], [0.295, 10.289, 10.152], [0.376, 8.959, 7.734], [8.032, 5.595, 7.985], [9.531, 3.603, 8.545], [0.558, 3.048, 8.567], [3.46, 4.846, 8.566], [6.916, 9.828, 6.283], [4.832, 3.412, 13.093], [7.326, 4.423, 13.715], [0.179, 8.973, 6.136], [4.008, 6.889, 5.299], [3.392, 2.081, 8.587], [5.607, 4.732, 5.669], [0.988, 4.263, 11.535], [7.649, 8.38, 6.475], [3.836, 6.4, 8.443], [9.908, 4.815, 6.164], [5.872, 1.86, 6.02], [6.252, 0.515, 14.568], [5.21, 6.528, 7.592], [1.188, 7.867, 9.925], [9.609, 10.007, 11.229], [7.77, 8.082, 8.085], [5.3, 6.953, 10.863], [9.249, 6.781, 9.881], [9.162, 8.438, 5.837], [3.307, 0.58, 7.965], [7.885, 6.788, 9.039], [9.61, 0.582, 12.413], [7.748, 2.136, 10.69], [0.934, 4.253, 6.059], [2.542, 4.236, 12.068], [4.21, 3.451, 8.851], [7.305, 0.844, 9.833], [6.816, 10.362, 15.968], [1.069, 9.294, 9.152], [5.38, 9.952, 11.781], [0.987, 2.714, 5.437], [4.528, 3.456, 10.452], [1.383, 4.032, 7.588], [1.86, 5.415, 5.425], [4.829, 0.07, 7.713], [0.962, 3.355, 10.148], [5.868, 0.272, 10.447], [2.594, 0.757, 6.51], [7.766, 3.491, 6.505], [5.174, 5.532, 14.714], [0.278, 0.039, 5.63], [2.464, 6.873, 5.896], [5.547, 8.33, 11.627], [0.528, 1.597, 7.819], [10.483, 7.228, 10.799], [1.073, 1.298, 6.289], [4.398, 3.415, 19.778], [9.934, 5.276, 17.992], [8.654, 5.244, 19.552], [2.474, 8.715, 23.28], [1.003, 8.718, 21.886], [4.669, 0.804, 14.873], [8.974, 8.726, 21.679], [2.476, 1.713, 23.279], [8.97, 8.73, 19.575], [10.15, 10.46, 19.976], [6.465, 7.306, 16.208], [1.328, 10.466, 23.701], [10.464, 3.747, 12.714], [2.475, 5.211, 23.277], [10.392, 3.464, 22.164], [6.203, 3.566, 15.751], [7.728, 5.216, 23.264], [3.773, 6.964, 23.65], [5.138, 6.965, 22.174], [0.485, 3.532, 18.072], [3.772, 10.464, 23.655], [7.547, 3.528, 19.738], [2.002, 4.822, 18.458], [4.875, 10.445, 20.072], [8.975, 1.715, 21.682], [9.784, 1.829, 18.007], [1.006, 5.214, 21.881], [5.136, 10.465, 22.177], [3.567, 5.346, 19.529], [6.326, 10.256, 13.115], [2.706, 8.057, 17.456], [2.361, 7.007, 19.851], [3.72, 8.719, 21.694], [4.586, 5.749, 17.794], [10.124, 6.987, 20.04], [10.155, 3.49, 19.966], [1.87, 2.108, 18.522], [6.25, 8.716, 21.881], [5.139, 3.464, 22.174], [3.569, 9.826, 16.763], [7.332, 1.671, 17.842], [6.252, 1.713, 21.887], [7.542, 8.806, 18.074], [10.393, 6.965, 22.163], [3.552, 8.576, 19.596], [9.025, 6.968, 23.632], [6.582, 10.463, 23.699], [7.727, 8.716, 23.266], [8.978, 5.217, 21.679], [6.246, 7.084, 18.262], [1.328, 3.465, 23.701], [9.023, 10.468, 23.642], [3.724, 1.712, 21.693], [2.546, 10.171, 18.875], [8.564, 1.709, 16.171], [10.2, 8.624, 17.91], [7.73, 1.714, 23.27], [10.39, 10.468, 22.167], [3.772, 3.461, 23.65], [6.314, 10.447, 18.348], [8.605, 1.815, 19.652], [6.252, 5.216, 21.88], [6.583, 3.469, 23.695], [1.33, 6.962, 23.695], [4.945, 6.978, 20.016], [9.023, 3.467, 23.635], [7.245, 5.598, 15.685], [3.724, 5.211, 21.694], [3.508, 1.513, 19.464], [1.006, 1.716, 21.885], [6.584, 6.967, 23.694], [7.585, 0.056, 19.883], [8.589, 2.427, 12.543], [0.591, 5.872, 11.465], [9.623, 0.147, 16.042], [3.634, 6.63, 15.861], [4.995, 8.824, 18.077], [4.599, 1.099, 17.797], [0.028, 4.978, 14.76], [0.613, 0.124, 17.78], [5.896, 3.466, 17.956], [0.946, 6.851, 18.186], [8.509, 8.667, 15.999], [1.682, 5.826, 15.682], [7.3, 5.329, 17.734], [9.916, 3.322, 15.959], [9.009, 6.354, 15.229], [2.024, 0.241, 16.042], [3.008, 10.435, 13.97], [7.473, 1.661, 14.339], [3.654, 8.731, 15.063]]}, "structure_after_r2SCAN": {"cell_angstrom": [10.5, 10.5, 29.0], "elements": "O O Si O Si O Si O O O O Si O Si O O Si O O O O O O Si O O O O Si O O O Si Si Si O O Si O O Si O Si O O Si Si O O Si O Si Si O Si Si O O O O O O O O O O O Si O O Si Si O O Hf Hf O O O Hf Hf O O O O Hf Hf O Hf O Hf Hf O O O O O O O Hf Hf O O O O O O O O O Hf Hf O O O Hf Hf O O Hf O Hf O O O O Hf O Hf Hf O Hf Hf O O O O O Hf O Hf O O O Lu O O Lu O O Lu Lu Ca Lu Ca O O O O O Lu O O", "tags": "0000110011101101010100000011000010000101101100111010111101000110010010101112212211121221222121112122111121111221121212222122211122211222121212211111111111111111111", "positions_angstrom": [[2.664, 7.051, 7.516], [5.564, 3.476, 7.987], [6.219, 0.589, 7.017], [2.446, 10.055, 8.927], [4.184, 4.201, 11.782], [3.844, 10.257, 11.836], [6.163, 3.412, 6.487], [1.375, 8.033, 5.483], [7.774, 7.08, 19.384], [6.653, 6.514, 10.024], [8.314, 10.083, 10.228], [8.824, 4.387, 7.305], [4.83, 5.688, 11.754], [5.969, 4.084, 13.977], [7.292, 1.156, 8.129], [9.924, 8.478, 11.767], [5.41, 6.345, 5.993], [4.052, 7.162, 9.82], [6.736, 7.254, 5.684], [0.32, 10.314, 10.15], [0.376, 8.959, 7.734], [8.032, 5.595, 7.985], [9.531, 3.603, 8.545], [0.558, 3.048, 8.567], [3.46, 4.846, 8.566], [6.916, 9.828, 6.283], [4.861, 3.369, 13.022], [7.438, 4.373, 13.308], [0.179, 8.973, 6.136], [4.008, 6.889, 5.299], [3.392, 2.081, 8.587], [5.607, 4.732, 5.669], [1.03, 4.292, 11.466], [7.649, 8.38, 6.475], [3.836, 6.4, 8.443], [9.908, 4.815, 6.164], [5.872, 1.86, 6.02], [6.214, 0.54, 14.326], [5.21, 6.528, 7.592], [1.184, 7.879, 9.925], [9.615, 10.045, 11.208], [7.77, 8.082, 8.085], [5.312, 6.924, 10.821], [9.242, 6.794, 9.903], [9.162, 8.438, 5.837], [3.307, 0.58, 7.965], [7.892, 6.786, 9.033], [9.605, 0.643, 12.36], [7.717, 2.141, 10.592], [0.934, 4.253, 6.059], [2.569, 4.274, 12.022], [4.21, 3.451, 8.851], [7.318, 0.819, 9.776], [6.708, 10.336, 15.706], [1.071, 9.303, 9.146], [5.383, 9.905, 11.611], [0.987, 2.714, 5.437], [4.545, 3.417, 10.434], [1.383, 4.032, 7.588], [1.86, 5.415, 5.425], [4.829, 0.07, 7.713], [1.016, 3.372, 10.111], [5.886, 0.205, 10.29], [2.594, 0.757, 6.51], [7.766, 3.491, 6.505], [5.372, 5.546, 14.435], [0.278, 0.039, 5.63], [2.464, 6.873, 5.896], [5.592, 8.287, 11.581], [0.528, 1.597, 7.819], [10.478, 7.259, 10.804], [1.073, 1.298, 6.289], [4.557, 3.526, 19.392], [10.101, 5.382, 17.533], [8.847, 5.384, 19.126], [2.639, 8.826, 22.848], [1.168, 8.829, 21.455], [4.608, 0.804, 14.591], [9.139, 8.837, 21.247], [2.641, 1.824, 22.848], [9.14, 8.832, 19.148], [10.336, 10.563, 19.544], [6.586, 7.411, 15.822], [1.493, 10.578, 23.269], [10.511, 3.734, 12.595], [2.64, 5.322, 22.846], [10.556, 3.576, 21.732], [6.5, 3.642, 15.484], [7.893, 5.328, 22.832], [3.938, 7.075, 23.218], [5.303, 7.077, 21.742], [0.66, 3.644, 17.681], [3.937, 10.575, 23.223], [7.74, 3.655, 19.33], [2.173, 4.912, 18.061], [5.037, 10.558, 19.648], [9.14, 1.827, 21.25], [9.939, 1.964, 17.595], [1.172, 5.325, 21.449], [5.301, 10.576, 21.745], [3.718, 5.456, 19.123], [6.325, 10.261, 12.909], [2.91, 8.155, 17.058], [2.513, 7.112, 19.424], [3.885, 8.83, 21.262], [4.759, 5.836, 17.41], [10.29, 7.082, 19.6], [10.341, 3.616, 19.549], [2.032, 2.209, 18.083], [6.415, 8.828, 21.449], [5.304, 3.576, 21.742], [3.776, 9.991, 16.338], [7.47, 1.783, 17.472], [6.417, 1.825, 21.456], [7.696, 8.895, 17.683], [10.558, 7.077, 21.731], [3.69, 8.681, 19.156], [9.19, 7.08, 23.2], [6.747, 10.574, 23.267], [7.892, 8.828, 22.834], [9.143, 5.329, 21.247], [6.402, 7.207, 17.892], [1.493, 3.577, 23.269], [9.188, 10.579, 23.21], [3.889, 1.823, 21.262], [2.718, 10.293, 18.435], [8.673, 1.912, 15.827], [10.354, 8.722, 17.469], [7.895, 1.826, 22.838], [10.555, 10.579, 21.735], [3.937, 3.572, 23.218], [6.462, 10.546, 17.96], [8.764, 1.923, 19.238], [6.417, 5.328, 21.448], [6.748, 3.58, 23.263], [1.495, 7.074, 23.263], [5.102, 7.103, 19.598], [9.188, 3.578, 23.203], [7.385, 5.722, 15.336], [3.889, 5.323, 21.262], [3.66, 1.626, 19.044], [1.171, 1.828, 21.453], [6.749, 7.078, 23.262], [7.773, 0.156, 19.471], [8.579, 2.544, 12.388], [0.606, 5.907, 11.488], [9.643, 0.294, 15.676], [3.795, 6.763, 15.506], [5.144, 8.94, 17.662], [4.759, 1.249, 17.399], [0.157, 5.154, 14.436], [0.747, 0.227, 17.375], [6.076, 3.603, 17.652], [1.132, 6.959, 17.707], [8.605, 8.795, 15.581], [1.8, 5.998, 15.409], [7.482, 5.482, 17.362], [9.995, 3.465, 15.55], [9.108, 6.507, 14.79], [2.116, 0.279, 15.678], [2.899, 10.423, 13.61], [7.418, 1.681, 14.1], [3.714, 8.79, 14.648]]}, "run_times": ["melt and quench of 2 cells with the learned potential PET-MAD, 64 runs (163 atoms): 2,431 to 6,362 s each on 4 vCPUs (AMD EPYC, Intel Xeon).", "r²SCAN relaxation, 128 runs (163 atoms): 152 to 1,458 s each on 16 vCPUs (AMD EPYC, Intel Xeon).", "HSE06 single point, 4 runs (163 atoms): 861 to 1,273 s each on 16 vCPUs (AMD EPYC, Intel Xeon)."]}